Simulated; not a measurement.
{"formula": "La3Rh7P4", "space_group": "C2/m", "property": "plasma frequency and Fermi velocity", "method": {"name": "r²SCAN", "program": "The DFT code and BoltzTraP2 26.3.1", "known_error": "In our tests on 28 metals, its plasma frequencies missed the measured ones by 13% in the median and were mostly too high, most of all in the magnets Fe and FeSn, at 1.7 and 2.6 times the measured."}, "notes": ["BoltzTraP2 interpolated the bands from 1840 irreducible k-points. The sums over the Fermi surface are at 300 K, without spin–orbit coupling. The plasma frequency is Drude's, unscreened. All electrons are taken to have one mean free path λ, which isn't calculated. Correlations that make electrons heavier are left out."], "structure": {"cell": {"a": 15.488, "b": 4.009, "c": 9.584, "beta": 126.51}, "sites": [["La", "2a", 0, 0, 0], ["La", "4i", 0.328, 0, 0.3287], ["Rh", "2c", 0, 0, 0.5], ["Rh", "4i", 0.1706, 0, 0.4232], ["Rh", "4i", 0.2987, 0, 0.9592], ["Rh", "4i", 0.4962, 0, 0.7333], ["P", "4i", 0.1098, 0, 0.8309], ["P", "4i", 0.336, 0, 0.712]], "relaxed_in": "r²SCAN", "starting_structure": "a calculated one from the Alexandria database"}, "values": {"plasma_frequency_eV": 2.3, "rms_fermi_velocity_1e5_m_per_s": 2.29, "resistivity_times_mean_free_path_1e-16_ohm_m2": 23.3, "lowest_plasma_frequency_eV": 2.24, "highest_plasma_frequency_eV": 2.43, "resistivity_times_mean_free_path_along_best_axis_1e-16_ohm_m2": 19.9, "resistivity_times_mean_free_path_along_worst_axis_1e-16_ohm_m2": 26.4}, "ground_state": {"method": "r²SCAN", "program": "dft", "energy_above_hull_meV_per_atom": 102, "magnetic_order": "none"}, "notes_on_the_results": {"notes": ["The plasma frequency is 2.43 eV at 4° from [10−1] and 2.24 across that direction, with a root mean square of 2.30. On their own k-mesh, these sums have 0.66 states per eV and atom at the Fermi level.", "The resistivity times λ is 19.9 × 10⁻¹⁶ Ω m² at 11° from [10−1], 24.7 along b and 26.4 at 21° from [101], with a harmonic mean of 23.3."]}, "run_times": {"this_property": ["r²SCAN single point with band energies, 8 runs (14 atoms, 192 k-points): from 32 s (bands at 275 k-points) to 1.8 min (bands at 920 k-points) on 16 vCPUs (Intel Xeon), summing to 8.0 min.", "BoltzTraP2, band interpolation and Boltzmann transport, 4 runs (14 atoms, 8 bands): from 3 s (95 irreducible k-points) to 14 s (1,840 irreducible k-points) on 4 vCPUs (Intel Xeon), summing to 24 s.", "Together these used 2.2 vCPU-hours."]}}